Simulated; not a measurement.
{"formula": "C7H7N3O6", "space_group": "P-1", "property": "orbital make-up of the electronic states", "method": {"name": "r²SCAN+rVV10, with Löwdin's projections of the states", "program": "our DFT code", "known_error": "In our tests on 61 crystals, our DFT code and VASP agreed within 0.05 eV on a centre and 1 point on a share nine times in ten, but another choice of orbitals often changes a share by 10 to 60% of itself, and typically moves a centre by 0.1 eV, or by 0.3 for an early metal's d and 0.7 for a metal's p."}, "notes": ["Our DFT code projects the states on free atoms' orbitals, made orthogonal by Löwdin's method, and our own script averages over energy, so counts and shares are approximate.", "A shell's centre is the mean energy of the middle 80% of its filled states, over all its element's atoms, and its marks are the means around their 10% and 90% points. Its count includes its share of the bonds, so a formally empty shell has one too.", "Energies are from the valence-band top, and states are counted down to −12 eV. A shell may have gaps between its marks, so its centre is a mean and needn't be a level. Weight in a distant band can pull a mark far out, and the centre too.", "The shares of the highest filled and the lowest empty state are means over any states that are degenerate with them. Those within 0.3 eV can differ, since a flatter band nearby can outweigh that state.", "The rest of the states lies in shells that aren't named, such as most elements' outer s, or in no orbital, as between the atoms.", "The remaining notes are on the crystal's structure and ground state.", "The gap in r²SCAN+rVV10 is typically 20 to 30% too narrow, by our tests."], "caution": "Some of these results are doubtful; see the notes after them.", "structure": {"cell": {"a": 5.544, "b": 8.793, "c": 9.275, "alpha": 87.57, "beta": 100.06, "gamma": 104.93}, "sites": [["C", "2i", 0.0492, 0.326, 0.3071], ["C", "2i", 0.0145, 0.747, 0.9861], ["C", "2i", 0.1195, 0.6181, 0.7936], ["C", "2i", 0.1615, 0.1977, 0.1187], ["C", "2i", 0.1555, 0.6569, 0.9427], ["C", "2i", 0.3553, 0.1151, 0.6584], ["C", "2i", 0.4012, 0.8555, 0.4098], ["H", "2i", 0.0005, 0.1365, 0.6192], ["H", "2i", 0.082, 0.3515, 0.4226], ["H", "2i", 0.0391, 0.7816, 0.0995], ["H", "2i", 0.3155, 0.199, 0.3425], ["H", "2i", 0.2943, 0.6158, 0.0204], ["H", "2i", 0.2941, 0.092, 0.9725], ["H", "2i", 0.4091, 0.0541, 0.1546], ["O", "2i", 0.1694, 0.148, 0.5706], ["O", "2i", 0.2077, 0.8703, 0.3207], ["O", "2i", 0.2339, 0.4957, 0.6124], ["O", "2i", 0.3498, 0.0632, 0.7836], ["O", "2i", 0.4135, 0.8244, 0.5422], ["O", "2i", 0.4115, 0.4723, 0.8371], ["N", "2i", 0.1833, 0.2356, 0.2626], ["N", "2i", 0.3038, 0.1119, 0.0811], ["N", "2i", 0.2632, 0.5222, 0.7436]], "relaxed_in": "r²SCAN+rVV10", "starting_structure": "a measured one from the Crystallography Open Database"}, "values": {"filled_shells": {"C 2p": {"electrons_per_atom": 2.4, "centre_eV": -5.68, "lower_mark_eV": -10.4, "upper_mark_eV": -1.7}, "H 1s": {"electrons_per_atom": 0.6, "centre_eV": -7.13, "lower_mark_eV": -10.9, "upper_mark_eV": -3.8}, "O 2p": {"electrons_per_atom": 4.6, "centre_eV": -3.38, "lower_mark_eV": -8.0, "upper_mark_eV": -0.7}, "N 2p": {"electrons_per_atom": 3.1, "centre_eV": -6.41, "lower_mark_eV": -9.7, "upper_mark_eV": -1.5}}, "shares_within_0.3_eV_of_the_valence_band_top_percent": {"O 2p": 55, "C 2p": 25, "N 2p": 15, "the rest": 4}, "shares_within_0.3_eV_of_the_conduction_band_bottom_percent": {"O 2p": 41, "N 2p": 31, "C 2p": 25, "the rest": 3}, "shares_of_the_highest_filled_state_percent": {"O 2p": 68, "C 2p": 18, "N 2p": 7, "the rest": 6}, "shares_of_the_lowest_empty_state_percent": {"O 2p": 41, "N 2p": 30, "C 2p": 25, "the rest": 3}}, "ground_state": {"method": "r²SCAN+rVV10", "program": "our DFT code", "energy_above_hull_meV_per_atom": 292, "magnetic_order": "none"}, "notes_on_the_results": {"notes": ["What a shell has below the lowest energy that is counted, as in the 2s bands of N, O and F, is left out, so its count can be short. That limit may run through a band here, so the marks and centres of C 2p and H 1s may depend on it.", "The remaining notes are on the crystal's structure and ground state.", "Its volume ends 6% smaller than in the measured structure from which it began. The calculation leaves out thermal and zero-point expansion."]}, "run_times": {"this_property": ["Our DFT code, r²SCAN+rVV10 single point with density of states (46 atoms, 45 k-points, 462-point k-mesh for the density of states): 85 s on 16 vCPUs (AMD EPYC)."]}}